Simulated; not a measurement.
{"formula": "NiC8H12S4", "space_group": "P-1", "property": "effective masses", "method": {"name": "r²SCAN+rVV10 without spin–orbit coupling or phonons, as the bare bands' conductivity masses, averaged over each edge's carriers at 300 K", "program": "The DFT code and BoltzTraP2 26.3.1", "known_error": "We have no test on crystals of molecules, whose masses depend strongly on the functional, and whose real carriers often hop as small polarons."}, "notes": ["A carrier's mass is the harmonic mean over directions.", "The distance to the next band is the least at one k-point, among the states within 0.1 eV of the edge."], "caution": "The crystal's structure or ground state is in some doubt; see the notes after the results.", "values": {"electron_mass_mₑ": 2.4, "electron_masses_by_direction_mₑ": {"at 7° from [01−1]": 1.1, "at 17° from the normal to the bc plane": 5.2, "at 19° from [011]": 7.0}, "electron_density_of_states_mass_mₑ": 3.0, "effective_density_of_conduction_states_at_300_K_per_cm3": 1.3e+20, "conduction_bottom_at": "Γ", "distance_to_the_next_conduction_band_eV": 1.35, "hole_mass_mₑ": 0.78, "hole_masses_by_direction_mₑ": {"at 4° from [01−1]": 0.4, "at 8° from [011]": 1.1, "at 9° from the normal to the bc plane": 2.8}, "hole_density_of_states_mass_mₑ": 0.97, "effective_density_of_valence_states_at_300_K_per_cm3": 2.4e+19, "valence_top_at": "Γ", "distance_to_the_next_valence_band_eV": 0.79}, "structure": {"cell": {"a": 6.93, "b": 7.078, "c": 7.271, "alpha": 115.79, "beta": 117.19, "gamma": 93}, "sites": [["Ni", "1a", 0, 0, 0], ["C", "2i", 0.108, 0.2447, 0.7846], ["C", "2i", 0.1121, 0.7536, 0.2725], ["C", "2i", 0.2315, 0.3469, 0.7113], ["C", "2i", 0.2371, 0.647, 0.408], ["H", "2i", 0.1336, 0.2718, 0.5146], ["H", "2i", 0.1375, 0.4735, 0.3136], ["H", "2i", 0.2526, 0.524, 0.7914], ["H", "2i", 0.2632, 0.7297, 0.5884], ["H", "2i", 0.3995, 0.3248, 0.767], ["H", "2i", 0.4038, 0.6539, 0.429], ["S", "2i", 0.2403, 0.1227, 0.9431], ["S", "2i", 0.2418, 0.8786, 0.1864]], "relaxed_in": "r²SCAN+rVV10", "starting_structure": "a measured one from the Crystallography Open Database"}, "ground_state": {"method": "r²SCAN+rVV10", "program": "dft", "energy_above_hull_meV_per_atom": 99, "magnetic_order": "none"}, "notes_on_the_results": {"notes": ["The remaining notes are on the crystal's structure and ground state.", "Its volume ends 6% smaller than in the measured structure from which it began. The calculation leaves out thermal and zero-point expansion.", "In r²SCAN+rVV10, a gap as narrow as this crystal's is often half the real one, or less."]}, "run_times": {"this_property": ["r²SCAN+rVV10 single point with band energies, 5 runs (25 atoms, 100 k-points): from 13 s (bands at 106 k-points) to 15 s (bands at 263 k-points) on 16 vCPUs (AMD EPYC), summing to 69 s.", "BoltzTraP2, band interpolation and Boltzmann transport (25 atoms, 2 bands, 638 irreducible k-points): 10 s on 4 vCPUs (AMD EPYC).", "Together these used 19 vCPU-minutes."]}}